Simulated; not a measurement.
{"formula": "Hg(OH)F", "space_group": "P2_12_12_1", "property": "lattice thermal conductivity", "of": {"temperature_K": 300}, "method": {"name": "the phonons' Boltzmann equation with three-phonon, four-phonon and isotope scattering, and wave-like tunnelling between branches, on forces from r²SCAN", "program": "The DFT code, phono3py 4.13 and FourPhonon 1.3, with our own scripts for the force constants", "known_error": "In our test of r²SCAN near 300 K on 7 crystals with such strongly damped phonons, it was typically a factor of 1.4 from the measured value, and mostly too low. None of those was a metal or a magnet, or held hydrogen."}, "notes": ["The conductivity is a mean over directions, for the perfect lattice as it is at 0 K, whether or not that survives to this temperature.", "The force constants were fitted to the forces in 86 randomly displaced supercells, with Born charges found by perturbation theory with r²SCAN.", "The strongest bonds set the cubic forces' share, which says little of a loosely held atom.", "The carriers' medians are weighted by the heat that each mode carries, and that of the free path needn't be the product of the other two. These medians follow whichever modes still carry the heat, so more scattering can raise them.", "The carriers' speed along a direction is only its part that way, and the figures that name no direction are of the mean.", "Branches are counted from the lowest at each wavevector.", "The phonons' mesh has 441 wavevectors, and a listed mode's share of the heat is that of all its equivalent wavevectors together. The modes nearest Γ also stand for the longer waves that the mesh misses, so their shares, and those of the lowest frequencies, depend on the mesh. The four-phonon rates are sampled at random, so the lifetime and share of a mode that is scattered mostly that way can be far off.", "Tunnelling between branches is in the conductivity, and is left out of the shares of the heat and of the medians.", "Hydrogen's zero-point motion is large, and its effect on the force constants is left out. In our test, r²SCAN gave LiH 1.5 times its measured conductivity, and NaH 3 times a pressed pellet's.", "Wavevectors q are in the reciprocal axes of the conventional cell.", "The values leave out spin–orbit coupling.", "The remaining notes are on the crystal's structure and ground state.", "The gap in r²SCAN is typically 20 to 30% too narrow, by our tests."], "caution": "Some of these results are doubtful; see the notes after them.", "values": {"conductivity_W_per_m_K": 2.2, "conductivity_by_axis_W_per_m_K": {"a": 1.7, "b": 1.0, "c": 4.0}, "isotopically_pure_conductivity_W_per_m_K": 2.2, "conductivity_in_100_nm_grains_W_per_m_K": 1.9, "conductivity_by_axis_within_one_100_nm_grain_W_per_m_K": {"a": 1.5, "b": 0.86, "c": 3.5}, "frequency_below_which_heat_is_carried_in_100_nm_grains_cm-1": {"50%": 40, "90%": 121}, "percent_of_heat_by_the_lowest_three_branches_in_100_nm_grains": 51, "lattice_thermal_diffusivity_mm2_per_s": 1.0, "isochoric_heat_capacity_MJ_per_m3_K": 2.23, "heat_carriers": {"median_free_path_nm": 11, "median_speed_km_per_s": 1.7, "median_lifetime_ps": 8.6, "percent_of_heat_capacity_that_carries_half_the_heat": 3.0}, "heat_carriers_along_the_best_direction": {"median_speed_km_per_s": 1.8, "median_lifetime_ps": 8.5, "percent_of_heat_capacity_that_carries_half_the_heat": 1.9}, "heat_carriers_along_the_worst_direction": {"median_speed_km_per_s": 0.79, "median_lifetime_ps": 9.7, "percent_of_heat_capacity_that_carries_half_the_heat": 1.0}, "frequency_below_which_heat_is_carried_cm-1": {"50%": 38, "90%": 112}, "percent_of_heat_by_frequency_cm-1": {"0 to 50": 64, "50 to 100": 23, "100 to 150": 6, "150 to 200": 1, "200 to 250": 1, "250 to 300": 2, "over 300": 4}, "percent_of_heat_by_branch": {"1": 14, "2": 23, "3": 19, "4": 6, "5": 4, "6": 3, "7 to 48": 30}, "modes_that_carry_the_most_heat": [{"branch": 3, "at": "q = (0, 0, 1/7)", "equivalent_wavevectors": 2, "frequency_cm-1": 26, "speed_km_per_s": 3.7, "lifetime_ps": 20, "percent_of_heat": 2.1}, {"branch": 2, "at": "q = (1/9, 2/7, 1/7)", "equivalent_wavevectors": 8, "frequency_cm-1": 26, "speed_km_per_s": 2.2, "lifetime_ps": 19, "percent_of_heat": 2.0}, {"branch": 3, "at": "q = (0, 1/7, 1/7)", "equivalent_wavevectors": 4, "frequency_cm-1": 29, "speed_km_per_s": 3.1, "lifetime_ps": 13, "percent_of_heat": 1.9}, {"branch": 2, "at": "q = (1/9, 1/7, 1/7)", "equivalent_wavevectors": 8, "frequency_cm-1": 21, "speed_km_per_s": 1.8, "lifetime_ps": 21, "percent_of_heat": 1.8}, {"branch": 2, "at": "q = (2/9, 1/7, 1/7)", "equivalent_wavevectors": 8, "frequency_cm-1": 28, "speed_km_per_s": 1.9, "lifetime_ps": 17, "percent_of_heat": 1.4}, {"branch": 2, "at": "q = (2/9, 2/7, 1/7)", "equivalent_wavevectors": 8, "frequency_cm-1": 30, "speed_km_per_s": 2.1, "lifetime_ps": 15, "percent_of_heat": 1.4}, {"branch": 2, "at": "q = (1/9, 0, 1/7)", "equivalent_wavevectors": 4, "frequency_cm-1": 18, "speed_km_per_s": 1.7, "lifetime_ps": 33, "percent_of_heat": 1.4}, {"branch": 3, "at": "q = (1/9, 1/7, 1/7)", "equivalent_wavevectors": 8, "frequency_cm-1": 35, "speed_km_per_s": 2.2, "lifetime_ps": 9.8, "percent_of_heat": 1.3}], "heat_capacity_weighted_anharmonic_linewidth_percent_of_frequency": 5.4, "cubic_forces_at_classical_thermal_displacements_percent_of_harmonic": 27, "four_phonon_percent_of_heat_carrying_phonons_scattering": 16, "tunnelling_percent_of_conductivity": 12}, "structure": {"cell": {"a": 4.945, "b": 5.969, "c": 6.921}, "sites": [["Hg", "4a", 0.2463, 0.0039, 0.1386], ["O", "4a", 0.0361, 0.9023, 0.3891], ["H", "4a", 0.1397, 0.4893, 0.1081], ["F", "4a", 0.0957, 0.392, 0.6109]], "relaxed_in": "r²SCAN", "starting_structure": "a measured one from the Crystallography Open Database"}, "ground_state": {"method": "r²SCAN", "program": "dft", "energy_above_hull_meV_per_atom": 0, "magnetic_order": "none"}, "notes_on_the_results": {"notes": ["The conductivity would be 18% higher without four-phonon scattering, and unchanged in the relaxation-time approximation.", "Our own correction for the longest sound waves, which phono3py's mesh samples poorly, gives 6% of the conductivity.", "The grains' walls are taken to scatter every phonon. The conductivity in grains includes 0.27 W/(m K) of tunnelling, which was calculated again with the walls' scattering added to the modes' widths. The values by axis within one grain include tunnelling.", "Tunnelling isn't calculated again for the mean values without four-phonon scattering and with one isotope of each element, but is held at 0.27 W/(m K).", "By the fitted force constants, the lowest optical mode at Γ is 28 cm⁻¹, moving the atoms mostly along c, with 87% of its kinetic energy on Hg; and the lowest mode of the waves that double the cell, at q = (0, 1/2, 0), is 21 cm⁻¹, moving the atoms mostly along c, with 86% of its kinetic energy on Hg. Under 40 cm⁻¹ the fit can be off by tens of cm⁻¹, and can hide a weak instability. A mode can be low because its atoms are heavy, so these shares needn't show which atom is held most loosely.", "At 300 K its phonons are strongly damped. Heat then also shifts their frequencies, which is left out, and can change the value by a third or more.", "A separate calculation of its harmonic spectrum, by frozen waves, found no imaginary mode at its own wavevectors."]}, "run_times": {"this_property": ["Drawing of randomly displaced supercells: 3 s on 4 vCPUs (AMD EPYC).", "r²SCAN single point, 90 runs: from 6 s (48 atoms, 12 k-points) to 30 s (80 atoms, 18 k-points) on 16 vCPUs, summing to 19 min.", "r²SCAN DFPT permittivity and Born charges with their ground state (16 atoms, 72 k-points, further k-points of its own for the field's response): 30 s on 16 vCPUs (AMD EPYC).", "phono3py and FourPhonon, phonon Boltzmann transport with three-phonon scattering and randomly sampled four-phonon processes, after a fit of force constants to given forces (16 atoms, 441 three-phonon q-points): 2.6 min on 16 vCPUs (AMD EPYC).", "Together these used 6.0 vCPU-hours."]}}